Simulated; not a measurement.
{"formula": "KNaThCl6", "space_group": "P-31c", "property": "spin–orbit splittings at the band edges", "method": {"name": "r²SCAN with spin–orbit coupling", "program": "dft", "known_error": "In our tests on 11 semiconductors with no atom heavier than tellurium, r²SCAN's split-off energies were typically 5% under the measured ones (in Carrier and Wei, arXiv:cond-mat/0403409), while its gaps are usually too narrow, and its spin splittings have had only one test against measurement (Sakano et al., arXiv:1205.3005)."}, "notes": ["The bands, and so the gap, were made self-consistent with spin–orbit coupling, with no atom moved.", "The crystal has an inversion, which with time reversal keeps every level twofold, so no band's spins are split.", "Coordinates of k are in the reciprocal axes of the conventional cell.", "The remaining notes are on the crystal's structure and ground state.", "The gap of a halide in r²SCAN+rVV10 is typically 25 to 35% too narrow, by our tests."], "structure": {"cell": {"a": 7.111, "c": 12.913}, "sites": [["K", "2b", 0, 0, 0], ["Na", "2c", "1/3", "2/3", 0.25], ["Th", "2d", "2/3", "1/3", 0.25], ["Cl", "12i", 0.0089, 0.3679, 0.6321]], "relaxed_in": "r²SCAN+rVV10", "starting_structure": "a calculated one from the Alexandria database"}, "values": {"r²SCAN_gap_without_the_coupling_eV": 5.35, "r²SCAN_gap_with_the_coupling_eV": 5.25, "valence_top_at": "near k = (0.67, −0.33, 0.17)", "conduction_bottom_at": "Γ", "valence_spin_splitting_meV": 0, "valence_spin_splitting_coefficient_α_eV_Å": 0, "conduction_spin_splitting_meV": 0, "conduction_spin_splitting_coefficient_α_eV_Å": 0}, "ground_state": {"method": "r²SCAN+rVV10", "program": "dft", "energy_above_hull_meV_per_atom": 47, "magnetic_order": "none"}, "notes_on_the_results": {"notes": ["Without the coupling, neither edge is a threefold level that lies clear of the other bands, so no split-off energy is given."]}, "run_times": {"this_property": ["r²SCAN single point, 2 runs (18 atoms): 10 s (32 k-points) and 17 s (75 k-points) on 4 vCPUs.", "r²SCAN single point with band energies (18 atoms, 32 k-points, bands at 26 k-points): 18 s on 16 vCPUs (Intel Xeon).", "r²SCAN single point with band energies (18 atoms, 32 k-points, bands at 15 k-points): 27 s on 4 vCPUs (Intel Xeon).", "r²SCAN+SOC single point with band energies (18 atoms, 32 k-points, with a search for the band edges over many further k-points): 14 s on 16 vCPUs (Intel Xeon).", "Together these used 12 vCPU-minutes."]}}